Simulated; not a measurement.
{"formula": "Y3Ge3Si2", "space_group": "P-62m", "property": "orbital make-up of the electronic states", "method": {"name": "r²SCAN, with Löwdin's projections of the states", "program": "our DFT code", "known_error": "In our tests on 61 crystals, our DFT code and VASP agreed within 0.05 eV on a centre and 1 point on a share nine times in ten, but another choice of orbitals often changes a share by 10 to 60% of itself, and typically moves a centre by 0.1 eV, or by 0.3 for an early metal's d and 0.7 for a metal's p."}, "notes": ["Our DFT code projects the states on free atoms' orbitals, made orthogonal by Löwdin's method, and our own script averages over energy, so counts and shares are approximate.", "A shell's centre is the mean energy of the middle 80% of its filled states, over all its element's atoms, and its marks are the means around their 10% and 90% points. Its count includes its share of the bonds, so a formally empty shell has one too.", "Energies are from the Fermi level, and states are counted down to −17 eV. A shell may have gaps between its marks, so its centre is a mean and needn't be a level. Weight in a distant band can pull a mark far out, and the centre too.", "Densities of states are of both spins, and are converged to about 5%, except beside narrow peaks and in dips. Those at the Fermi level are averaged over about 0.1 eV, so beside a steep edge they take in its tail.", "The rest of the states lies in shells that aren't named, such as most elements' outer s, or in no orbital, as between the atoms. Most metals' empty p shells aren't projected on, so their neighbours' counts and shares take in part of that weight.", "The d shell of Y is wide enough to take in part of the neighbours' states, so its weight in the filled states and at the Fermi level can be too high."], "values": {"filled_shells": {"Y 4d": {"electrons_per_atom": 2.2, "centre_eV": -2.92, "lower_mark_eV": -8.6, "upper_mark_eV": -0.6}, "Ge 4s": {"electrons_per_atom": 1.4, "centre_eV": -8.87, "lower_mark_eV": -11.5, "upper_mark_eV": -3.1}, "Ge 4p": {"electrons_per_atom": 2.8, "centre_eV": -3.52, "lower_mark_eV": -7.5, "upper_mark_eV": -1.4}, "Si 3p": {"electrons_per_atom": 2.8, "centre_eV": -4.06, "lower_mark_eV": -9.1, "upper_mark_eV": -1.6}}, "states_at_the_fermi_level_per_eV_per_atom": 0.48, "mean_states_per_eV_per_atom_in_ranges_from_the_fermi_level": {"−1.5 to 0 eV": 0.27, "−0.3 to 0 eV": 0.35, "0 to 0.3 eV": 0.47, "0 to 1.5 eV": 0.47}, "shares_at_the_fermi_level_percent": {"Y 4d": 46, "Ge 4p": 24, "Si 3p": 12, "Ge 4s": 6, "the rest": 12}, "states_at_the_fermi_level_per_eV_per_atom_of_its_element": {"Y 4d": 0.6, "Ge 4s": 0.073, "Ge 4p": 0.31, "Si 3p": 0.22}}, "structure": {"cell": {"a": 6.812, "c": 4.151}, "sites": [["Y", "3f", 0.3553, 0, 0], ["Ge", "3g", 0.7203, 0, 0.5], ["Si", "2d", "1/3", "2/3", 0.5]], "relaxed_in": "r²SCAN", "starting_structure": "a calculated one, made by putting other elements into a structure from the Materials Project or the Crystallography Open Database and relaxing it with the learned potential PET-OMat"}, "ground_state": {"method": "r²SCAN", "program": "our DFT code", "energy_above_hull_meV_per_atom": 10, "magnetic_order": "none"}, "notes_on_the_results": {"notes": ["Within 1.5 eV of the Fermi level the density of states, per eV and atom and averaged over about 0.1 eV, is highest (0.69) at the upper end of that range. Within 1.5 eV of the Fermi level it is lowest (0.11) at −0.40 eV."]}, "run_times": {"this_property": ["Our DFT code, r²SCAN single point with density of states (8 atoms, 324 k-points, 1,936-point k-mesh for the density of states): 53 s on 4 vCPUs (AMD EPYC)."]}}